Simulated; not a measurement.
{"formula": "BaSi7N10", "space_group": "Pc", "property": "core-level binding energy in X-ray photoemission", "of": {"line": "Ba 3d5/2"}, "method": {"name": "HSE06 without the valence electrons' spin–orbit coupling, with a core electron taken out of one atom in a supercell of 72 atoms, and the valence electrons relaxed (ΔSCF)", "program": "dft", "known_error": "In our tests without moments, this calculation in HSE06 put 15 measured lines of elements past Ti too low by 0.4 to 2.8 eV, and in our runs it put the 3d lines of Ba and Cs about 5 eV below estimates that add r²SCAN's shift to the metal's measured line, so only differences between one element's crystals should be set against measurements."}, "notes": ["The hole leaves the supercell charged. The DFT code adds 0.53 eV for its periodic images, with the electrons' permittivity of 4.0 to 4.1 that it gives in r²SCAN.", "Counted from the valence band's top, an energy tells as much of that top as of the atom's charge, and a spectrum that is counted from the Fermi level would lie higher.", "The energies are the calculation's own, with no measured line to set their scale. In the supercell, the DFT code's search for a lower state of the electrons was off. Satellites, vibrations and surfaces are left out.", "The remaining notes are on the crystal's structure and ground state.", "The gap in r²SCAN is typically 20 to 30% too narrow, by our tests."], "structure": {"cell": {"a": 6.873, "b": 6.718, "c": 9.626, "beta": 106.22}, "sites": [["Ba", "2a", 0.0003, 0.0947, 0.0009], ["Si", "2a", 0.1103, 0.3759, 0.3648], ["Si", "2a", 0.2932, 0.3655, 0.6798], ["Si", "2a", 0.4202, 0.0269, 0.3442], ["Si", "2a", 0.476, 0.3713, 0.9851], ["Si", "2a", 0.603, 0.0276, 0.6563], ["Si", "2a", 0.6635, 0.3814, 0.2888], ["Si", "2a", 0.8508, 0.3939, 0.5996], ["N", "2a", 0.0718, 0.3885, 0.5407], ["N", "2a", 0.2154, 0.159, 0.3417], ["N", "2a", 0.2559, 0.4156, 0.8487], ["N", "2a", 0.3913, 0.1324, 0.6963], ["N", "2a", 0.4616, 0.4629, 0.1487], ["N", "2a", 0.5137, 0.1171, 0.0003], ["N", "2a", 0.6379, 0.1307, 0.307], ["N", "2a", 0.6744, 0.4996, 0.9486], ["N", "2a", 0.8009, 0.1678, 0.6546], ["N", "2a", 0.881, 0.4223, 0.2352]], "relaxed_in": "r²SCAN", "starting_structure": "a calculated one from the Materials Project"}, "values": {"binding_energy_from_the_valence_band_top_eV": 774.83, "counted_from": "the valence band's top"}, "ground_state": {"method": "r²SCAN", "program": "dft", "energy_above_hull_meV_per_atom": 0, "magnetic_order": "none"}, "notes_on_the_results": {"notes": ["The same calculation in plain r²SCAN gives 778.22 eV. Part of that difference is the core's own, and alike in all of the element's crystals."]}, "run_times": {"this_property": ["HSE06 single point (36 atoms, 18 k-points): 44 s on 16 vCPUs (AMD EPYC).", "r²SCAN DFPT permittivity and Born charges with their ground state (36 atoms, 24 k-points, further k-points of its own for the field's response): 26 s on 16 vCPUs (AMD EPYC).", "pydefect, image-charge correction: 2 s on 4 vCPUs (Intel Xeon).", "HSE06 ΔSCF core-level binding energy from a ground state and a spin-polarised core-hole run (72 atoms, 9 k-points): 19 min on 32 vCPUs (Intel Xeon).", "r²SCAN single point (36 atoms, 18 k-points): 20 s on 4 vCPUs (AMD EPYC).", "r²SCAN ΔSCF core-level binding energy from a ground state and a spin-polarised core-hole run (72 atoms, 9 k-points): 2.5 min on 16 vCPUs (Intel Xeon).", "Together these used 11 vCPU-hours."]}}